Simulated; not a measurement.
{"step": "Rh(EtCp)(cod)* → Rh(cyclo[C(CHCH3)CHCHCHCH])(cod)* + H*", "covered_by": "H*, 16 in the cell, or 10.2 a nm²", "abbreviations": {"EtCp": "ethylcyclopentadienyl, C7H9", "cod": "1,5-cyclooctadiene, C8H12"}, "face": "Rh(111)", "about": "Part of a network of reactions for the thermal atomic layer deposition of Rh on itself. The slab was cut from the crystal at rev-vdW-DF2's lattice (a = 3.811 Å), and is 6.6 Å thick, with its lowest 50% of atoms held. In rev-vdW-DF2's tests of this slab with Cl, CO and an adatom, a finer k-mesh than the energies' moved an energy of adsorption by up to 0.01 eV (0.6%), a wider cell (where the site was the same) by 0.04 eV (2.1%), and more held layers by 0.06 eV (3.0%), where the percentages are of those energies' mean size. The clean slab has no moment in rev-vdW-DF2, but r²SCAN+rVV10 has a magnetic state that is 3 meV an atom lower, which isn't used.", "method": "Plane-wave PAW DFT in our DFT code. rev-vdW-DF2 made the structures and vibrations, from starts that learned potentials proposed, and r²SCAN+rVV10, optB88-vdW and RPBE are single points on those structures. optB88-vdW is close kin to rev-vdW-DF2, so their agreement shows little. RPBE has no dispersion, so it binds large fragments too weakly, to the slab and to each other. A star marks what is adsorbed. Energies are electronic, with no zero-point energy unless they say so. PET-MAD ran with D3 dispersion. The slab is Rh100, with its lowest 50 atoms held, in a cell of 1.57 nm² by 27.5 Å, with a dipole correction. Its k-mesh is 2×2 shifted for structures and 3×3 for energies, which are extrapolated from a Gaussian smearing of 0.2 eV. Each energy had a search for lower electronic states. rev-vdW-DF2's also tested for a magnet, and the other methods have spin only where it found one. In a bond or a structure the slab's atoms are marked (s) and the layer's (l), and z is from the slab's highest atom under the layer alone. Atoms count as bonded within 1.22 times the sum of their covalent radii plus 0.1 Å, and hollows of different stacking aren't told apart. Wavenumbers are with the slab held still, so by the reduced mass the stretch of a bond to one of its atoms is too low, by up to about half where that atom is much the lighter. The layer is held still too, so the stretch of a heavy atom's bond to one of its light atoms can be several times too low. The layer's copies are spectators, and whatever the equation names is added to them. Every structure has that same count, which stay whole on the slab but are arranged anew, and its energy is taken against the layer alone, as its own search arranged it, which needn't be the lowest way. What is added can squeeze the spectators into the rest of a small cell, which can cost more than on a wide face at this coverage. Only a metal atom that is added, bare or in a complex, may bond to spectators, and not if one of its ligands is their like. Any other bond to one counts as another species, and so as another step. Whether such a layer would form, or last at a process's temperature, isn't tested here. Each reactant and product is at its lowest found, in a cell of its own with the whole layer. But Rh(EtCp)(cod)* was sought by landing the free molecule, so a lower form may lie behind a barrier. A path may pass through such a form, and the values still count from the given one.", "the_layer_alone_in_rev-vdW-DF2": {"copies_by_their_bonds": {"H to 3 Rh": 16}}, "search": "The learned potential PET-MAD began 18 scans and 40 guesses with the bonds half made, tried tops in 112 further arrangements of the spectators, and refined the lowest. DFT tried 3 of its lowest paths, and a lower one may exist. Moves between sites, of the spectators too, are taken to be faster than the step.", "known_errors": ["Against 15 barriers of small molecules on Ru, Rh, Ir and NiAl, derived from measurements (three are those of functionals that match molecular beams, one of them RPBE), the mean absolute error was 0.41 eV (46% of the mean size) in rev-vdW-DF2, 0.50 (55%) in r²SCAN+rVV10, 0.35 (39%) in optB88-vdW and 0.16 (18%) in RPBE. On average rev-vdW-DF2 put the 7 from the gas 0.56 eV (77%) too low, the 5 splittings on the surface 0.29 eV (31%) too low and the 3 recombinations 0.28 eV (22%) too high. In rev-vdW-DF2, 29 differences between them of over 0.2 eV (0.87 on average) were 58% off, and 86% had the right sign. So rev-vdW-DF2 missed our pass mark (0.2 eV and 25%, with differences under 50% off and 85% right in sign). RPBE met it. Trends between faces are barely tested. No measured case had a halogen, a precursor or a large ligand, or was on Mo or a silicide.", "In all 26 whole reactions that were checked against tabulated enthalpies (of metal halides, carbonyls and RuO₄), all four methods put the way from the gaseous precursor to the film too far uphill, by a mean 1.6 to 1.9 eV a molecule (47% to 57% of the mean size). Their spread doesn't show this error, and how it's shared among the steps is unknown.", "That check is of clean faces. Among spectators only two values were checked, water's binding among O on Ru and CO's barrier to burning among O on Rh (with 0.44 of a layer, against the measured 0.5), and the mean absolute error was 0.18 eV (20% of the mean size) in rev-vdW-DF2, 0.33 (37%) in r²SCAN+rVV10, 0.18 (21%) in optB88-vdW and 0.27 (30%) in RPBE. These are too few for a pass.", "A lower arrangement may exist. A fragment that is no step's reactant has seldom had such a start.", "Of 161 random states and tops on covered faces, a search twice as long from another seed found one lower by over 0.1 eV for 29 (18%), by 1.12 eV at most, and only a higher one for 25. It found one for 1 of the 2 that had none.", "In 14 random cases with no spin in the narrower cells, VASP's r²SCAN+rVV10 gave the saddles' heights over their two ends within 0.008 eV of this program's on average (1.0% of their mean size), and 0.04 eV at worst."], "outcome": "The top is a saddle that was converged on DFT's forces, with a negative curvature along its mode. DFT relaxations from its two sides gave the structures before and after it. Those could stop at 0.05 eV/Å, so either may be a shelf and no true minimum.", "top_above_the_reactants_eV": {"covered": {"rev-vdW-DF2": 0.39, "r²SCAN+rVV10": 0.27, "optB88-vdW": 0.56, "RPBE": 0.86, "range": "0.59 eV, 113% of their mean size (0.29 eV without RPBE)"}, "clean": {"rev-vdW-DF2": 0.33, "r²SCAN+rVV10": 0.25, "optB88-vdW": 0.48, "RPBE": 0.69}}, "top_above_the_free_molecule_eV": {"covered": {"rev-vdW-DF2": -1.0, "r²SCAN+rVV10": -1.54, "optB88-vdW": -0.93, "RPBE": 1.37, "range": "2.91 eV, 240% of their mean size (0.61 eV without RPBE)", "signs": "differ, but only by RPBE's"}, "clean": {"rev-vdW-DF2": -1.23, "r²SCAN+rVV10": -1.71, "optB88-vdW": -1.15, "RPBE": 1.07}}, "rise_of_the_top_from_the_clean_face_eV": {"rev-vdW-DF2": 0.23, "r²SCAN+rVV10": 0.17, "optB88-vdW": 0.21, "RPBE": 0.3, "range": "0.13 eV, 57% of their mean size (0.06 eV without RPBE)", "signs": "agree"}, "rates": {"about": "By transition-state theory, at kT/h over the highest in free energy of the top and the two sides, with no tunnelling, diffusion or count of equivalent paths. Where two fragments meet, a constant is per site, and is to be multiplied by both coverages. The adsorbate's atoms vibrate harmonically on a rigid slab, with imaginary modes and those under 50 cm⁻¹ raised to that, which understates the entropy of what is loosely bound. They leave out the layer's own vibrations and the entropy of its arrangements. The products apart have no energy here, so no rise to them is counted.", "°C": [200, 300, 400], "forward": {"rev-vdW-DF2_zero_point_change_to_the_top_eV": -0.17, "rev-vdW-DF2_prefactor_over_the_top_at_300_°C_per_s": "2.2e+12", "log10_rate_constant_per_s": {"rev-vdW-DF2": [9.9, 10.4, 10.7], "r²SCAN+rVV10": [11.2, 11.5, 11.7], "optB88-vdW": [8.1, 8.9, 9.5], "RPBE": [5.0, 6.3, 7.3], "range": [6.2, 5.2, 4.4], "range_without_RPBE": [3.1, 2.6, 2.2]}}, "from_the_gas": {"about": "Of an ideal gas that is trapped at every collision, and then either leaves or takes this step, on 15 sites a nm². It assumes a free way to where the path begins, which may be a ready hole in the layer, so the real chance may be orders of magnitude lower.", "collisions_per_site_and_s_at_10_Pa": [4600.0, 4200.0, 3900.0], "log10_chance_per_collision_if_the_way_in_is_free": {"rev-vdW-DF2": [0.0, 0.0, 0.0], "r²SCAN+rVV10": [0.0, 0.0, 0.0], "optB88-vdW": [0.0, 0.0, 0.0], "RPBE": [-18.6, -16.2, -14.5], "range": [18.6, 16.2, 14.5], "range_without_RPBE": [0.0, 0.0, 0.0]}}}, "in_rev-vdW-DF2": {"apart": {"Rh(EtCp)(cod)*": "C to 1 Rh (×2)", "H*": "H to 3 Rh"}, "along_the_path": {"before": {"eV_against_the_top_on_the_structures_mesh": -0.38, "parting_C6–H8_Å": 1.13, "bonded": "C to 1 Rh (×3)"}, "top": {"eV_against_the_top_on_the_structures_mesh": 0.0, "parting_C6–H8_Å": 1.44, "bonded": "C to 1 Rh (×5); H to 1 Rh"}, "after": {"eV_against_the_top_on_the_structures_mesh": -0.67, "parting_C6–H8_Å": 2.43, "bonded": "C to 1 Rh (×5); H to 3 Rh"}}, "at_the_top": {"bonds_to_the_slab_Å": {"C6–Rh(s)": [2.32], "H8–Rh(s)": [1.65], "C10–Rh(s)": [2.27], "C12–Rh(s)": [2.31], "C14–Rh(s)": [2.26], "C16–Rh(s)": [2.33]}, "own_bonds_Å": {"C2–C6": 1.52, "Rh1–C9": 2.31, "C6–C9": 1.48, "Rh1–C10": 2.33, "C9–C10": 1.47, "Rh1–C12": 2.39, "C10–C12": 1.48, "Rh1–C14": 2.4, "C12–C14": 1.45, "Rh1–C16": 2.26, "C9–C16": 1.47, "C14–C16": 1.48, "Rh1–C18": 2.14, "Rh1–C20": 2.12, "C18–C20": 1.42, "C20–C22": 1.51, "C22–C25": 1.54, "Rh1–C28": 2.13, "C25–C28": 1.52, "Rh1–C30": 2.12, "C28–C30": 1.42, "C30–C32": 1.51, "C18–C35": 1.52, "C32–C35": 1.54}, "bader_charge_e": 0.18, "bader_charges_e": {"Rh1": 0.47, "C2": 0.03, "C6": -0.05, "C9": -0.08, "C10": -0.17, "C12": -0.13, "C14": -0.12, "C16": -0.18, "C18": -0.08, "C20": -0.08, "C22": 0.06, "C25": 0.05, "C28": -0.08, "C30": -0.07, "C32": 0.06, "C35": 0.05}, "work_function_eV": {"the_layer_alone": 5.46, "with_it": 3.81}, "wavenumbers_cm-1": "827i 33 36 44 65 73 75 81 128 160 166 175 185 207 239 253 254 278 286 297 329 371 380 409 424 440 469 479 495 509 552 561 607 672 678 726 743 757 766 775 785 808 820 851 855 856 859 876 940 944 946 956 959 965 981 992 1005 1018 1034 1058 1070 1108 1140 1142 1158 1169 1184 1198 1213 1223 1243 1271 1281 1286 1289 1315 1317 1322 1350 1352 1352 1375 1416 1421 1425 1428 1439 1445 1452 1466 1810 2897 2899 2920 2923 2949 2956 2958 2962 2980 2985 2991 3002 3007 3009 3021 3027 3093 3097 3114 3123", "to_the_nearest_spectators_Å": ["H13–H(l) 2.45", "H15–H(l) 2.47", "H8–H(l) 2.54"], "structure_Å": "Rh1 0.00 0.00 4.16; C2 -2.37 2.57 3.04; H3 -2.10 2.45 4.10; H4 -3.37 3.03 2.97; H5 -1.66 3.28 2.58; C6 -2.36 1.22 2.34; H7 -3.03 0.51 2.86; H8 -3.43 1.24 1.39; C9 -1.04 0.56 2.19; C10 0.28 1.20 2.19; H11 0.48 2.24 2.43; C12 1.31 0.14 2.17; H13 2.34 0.32 2.47; C14 0.65 -1.15 2.16; H15 1.10 -2.08 2.49; C16 -0.80 -0.88 2.24; H17 -1.57 -1.64 2.43; C18 0.21 1.48 5.69; H19 0.20 2.46 5.19; C20 1.40 0.73 5.58; H21 2.23 1.19 5.03; C22 1.82 -0.38 6.52; H23 2.65 -0.92 6.05; H24 2.23 0.04 7.46; C25 0.67 -1.37 6.82; H26 1.10 -2.35 7.06; H27 0.11 -1.05 7.71; C28 -0.28 -1.50 5.64; H29 -0.26 -2.47 5.13; C30 -1.47 -0.73 5.50; H31 -2.28 -1.18 4.91; C32 -1.92 0.34 6.47; H33 -2.74 0.89 5.99; H34 -2.35 -0.12 7.38; C35 -0.79 1.32 6.83; H36 -0.26 1.00 7.74; H37 -1.22 2.31 7.07; Rh(s) -2.50 1.47 0.04; Rh(s) 0.18 1.50 -0.06; Rh(s) 1.49 -0.84 0.09; Rh(s) -1.19 -0.88 -0.06; H(l) 4.21 0.68 0.93; H(l) 1.53 -3.95 0.93; H(l) -5.19 3.02 0.95"}}, "notes": ["In RPBE the reactant lies above the free molecule at this structure, so barriers and rates from that state mean little there."], "doubts": ["The barrier to getting through the layer from the gas has no estimate here, and may be what limits this step."], "run_times": ["a search for a fragment's layers with the learned potential PET-MAD (137 atoms): 1,607 s on 16 vCPUs (AMD EPYC).", "anneals by molecular dynamics, and relaxations with a learned potential, and not DFT (116 atoms): 69 s on one shared H100.", "relaxations with a learned potential, and not DFT (116 atoms): 1 s on one shared H100.", "rev-vdW-DF2 relaxation of a slab in our DFT code, 4 runs (116 atoms): 57 to 90 s each on 16 vCPUs (AMD EPYC).", "rev-vdW-DF2 single point on a slab in our DFT code, with a search for lower electronic states, 3 runs (116 atoms): 74 to 1,194 s each on 16 vCPUs (AMD EPYC).", "a search for a fragment's poses with the learned potential PET-MAD (137 atoms): 1,999 s on 16 vCPUs (Intel Xeon).", "a search for a step's saddles with the learned potential PET-MAD, 2 runs (137 to 153 atoms): 1,419 to 2,193 s each on 16 vCPUs (Intel Xeon).", "a search for a fragment's poses among spectators with the learned potential PET-MAD (153 atoms): 858 s on 16 vCPUs (Intel Xeon).", "rev-vdW-DF2 search for a saddle and its ends in our DFT code, with the learned potential PET-MAD choosing the steps (153 atoms): 4,476 s on 16 vCPUs (Intel Xeon).", "r²SCAN+rVV10 single point on a slab in our DFT code, with a search for lower electronic states, 2 runs (116 to 153 atoms): 533 to 1,763 s each on 16 vCPUs (AMD EPYC, Intel Xeon).", "optB88-vdW single point on a slab in our DFT code, with a search for lower electronic states, 2 runs (116 to 153 atoms): 119 to 499 s each on 16 vCPUs (AMD EPYC, Intel Xeon).", "RPBE single point on a slab in our DFT code, with a search for lower electronic states, 2 runs (116 to 153 atoms): 121 to 145 s each on 16 vCPUs (AMD EPYC, Intel Xeon).", "a run of our DFT code that needed more memory (153 atoms): 1,383 s on 16 vCPUs (Intel Xeon).", "rev-vdW-DF2 single point on a slab in our DFT code, with a search for lower electronic states (153 atoms): 773 s on 32 vCPUs (AMD EPYC).", "rev-vdW-DF2 force constants of an adsorbate by finite differences in our DFT code, 7 runs (153 atoms): 1,188 to 3,366 s each on 16 vCPUs (AMD EPYC, Intel Xeon)."]}